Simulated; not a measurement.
{"formula": "Ba2SrCu2", "space_group": "P4/mbm", "property": "relaxed structure and formation energy", "method": {"name": "r²SCAN", "program": "dft", "known_error": "On alloys and other crystals with few anions or none in our tests, it missed measured formation enthalpies by 0.05 eV per atom and volumes by 1.5% on average. Its competing phases and elements may have used any of our builds. Put on one zero, their energies agreed within 0.13 meV per atom in nine of ten, but about one magnetic run in fifty ended in another state."}, "notes": ["A learned potential took the relaxation's first steps, and DFT finished it. No distortion of lower symmetry was looked for, except any that an order of spins or orbitals brings, so the crystal may be unstable against one.", "The hull is built from a list of measured and predicted phases of these elements, in the same method. Most of those were relaxed by a learned potential and then loosely by DFT, which in a few left the potential's cell as it was.", "In our tests the cohesive energies of 22 transition metals missed by 0.4 eV per atom on average, and a compound carries its elements' errors in proportion.", "The states at the Fermi level are averaged over about 0.1 eV.", "The formation energy is relative to bcc Ba, fcc Sr (ferromagnetic in r²SCAN, unlike the real metal; the moments lower that metal by about 8 meV per Sr atom) and fcc Cu.", "Our list of phases has no other structure of this formula, so none was compared."], "values": {"formation_energy_eV_per_atom": 0.047, "energy_above_hull_meV_per_atom": 96, "cohesive_energy_eV_per_atom": 2.68, "band_gap_eV": 0.0, "states_at_fermi_level_per_eV_per_atom": 0.51, "unenhanced_sommerfeld_coefficient_mJ_per_K2_per_mol_of_atoms": 1.21, "density_g_per_cm3": 4.58, "volume_Å3_per_atom": 35.47, "magnetic_order": "none", "dimensions_of_bonding": 3, "is_polar": false, "nearest_neighbours_Å": {"Cu–Cu": 2.49, "Ba–Cu": 3.39, "Sr–Cu": 3.53}, "neighbours": {"Ba": "6 Cu (4 at 3.39 and 2 at 3.68 Å) and 4 Sr at 4.00 Å", "Sr": "4 Cu at 3.53 Å and 8 Ba at 4.00 Å [distorted cuboctahedron]", "Cu": "1 Cu at 2.49 Å, 6 Ba (4 at 3.39 and 2 at 3.68 Å) and 2 Sr at 3.53 Å"}, "lowest_mixture_of_other_formulas": [{"formula": "BaCu", "space_group": "P6_3/mmc", "share_of_atoms": 0.453, "formation_energy_eV_per_atom": -0.039, "structure_is_from": "the Materials Project"}, {"formula": "SrCu", "space_group": "P6_3/mmc", "share_of_atoms": 0.347, "formation_energy_eV_per_atom": -0.076, "structure_is_from": "the Materials Project"}, {"formula": "Ba13Sr2", "space_group": "P-1", "share_of_atoms": 0.2, "formation_energy_eV_per_atom": -0.022, "structure_is_from": "Alexandria"}], "energy_above_that_mixture_meV_per_atom": 96}, "structure": {"cell": {"a": 8.604, "c": 4.792}, "sites": [["Ba", "4g", 0.1683, 0.6683, 0], ["Sr", "2b", 0, 0, 0.5], ["Cu", "4h", 0.3978, 0.8978, 0.5]], "relaxed_in": "r²SCAN", "before_relaxation": {"source": "a calculated one from the Alexandria database", "space_group": "P4/mbm", "cell": {"a": 8.612, "c": 4.815}, "sites": [["Ba", "4g", 0.1695, 0.6695, 0], ["Sr", "2b", 0, 0, 0.5], ["Cu", "4h", 0.3947, 0.8947, 0.5]]}}, "notes_on_the_results": {"notes": ["No lower state came from starting with parallel spins."]}, "run_times": {"relaxation_and_ground_state": ["The learned potential PET-MAD, first guess at the structure, which DFT may not use (10 atoms): 11 s on 4 vCPUs (AMD EPYC).", "r²SCAN single point, 4 runs (10 atoms): from 11 s (80 k-points, light settings) to 22 s (80 k-points, spin-polarised, light settings) on 4 vCPUs (AMD EPYC), summing to 71 s.", "r²SCAN relaxation, 3 runs (10 atoms): from 8 s (108 k-points, 2 steps) to 11 s (224 k-points, 3 steps) on 16 vCPUs (AMD EPYC), summing to 30 s.", "r²SCAN single point with band energies (10 atoms, 128 k-points, bands at 74 k-points): 16 s on 16 vCPUs (AMD EPYC).", "Together these used 18 vCPU-minutes."]}}